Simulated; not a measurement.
{"formula": "Zr5PtSb3", "space_group": "P6_3/mcm", "property": "electric field gradients and quadrupole couplings", "method": {"name": "r²SCAN", "program": "dft", "known_error": "These runs use's own PAW data, which differ from the ground state's."}, "notes": ["The gradients are for atoms at rest. Vzz is the tensor's principal value of largest size. A coupling is the size of eQVzz/h, for the isotope's tabulated quadrupole moment Q (Stone, IAEA, INDC(NDS)-0833, 2021). A site's number counts its element's sites in the structure's order.", "Spin–orbit coupling is left out, which can move the gradients at and beside Pt and Sb. In our tests it moved some heavy elements' by next to nothing, and Bi's in Bi₂Se₃ by over half.", "We haven't compared a gradient at Pt with measurement, so the known error doesn't cover it."], "caution": "Some of these results are doubtful; see the notes after them.", "structure": {"cell": {"a": 8.728, "c": 5.813}, "sites": [["Zr", "4d", "1/3", "2/3", 0], ["Zr", "6g", 0.2689, 0, 0.25], ["Pt", "2b", 0, 0, 0], ["Sb", "6g", 0.6135, 0, 0.25]], "relaxed_in": "r²SCAN", "starting_structure": "a guess, made by putting other elements into another crystal's structure, and relaxing or resizing it with learned potentials"}, "values": {"sites": {"Zr1": {"Vzz_1e21_V_per_m2": -1.26, "asymmetry": 0.0, "isotope": "91Zr", "quadrupole_coupling_size_MHz": 5.37, "highest_NQR_line_MHz": 1.61}, "Zr2": {"Vzz_1e21_V_per_m2": -4.1, "asymmetry": 0.37, "isotope": "91Zr", "quadrupole_coupling_size_MHz": 17.4, "highest_NQR_line_MHz": 5.1}, "Pt": {"Vzz_1e21_V_per_m2": 2.61, "asymmetry": 0.0, "Vzz_axis": "along c (towards a neighbouring Pt)"}, "Sb": {"Vzz_1e21_V_per_m2": 3.75, "asymmetry": 0.43, "isotope": "121Sb", "quadrupole_coupling_size_MHz": 49.2, "highest_NQR_line_MHz": 14.3}}}, "ground_state": {"method": "r²SCAN", "program": "dft", "energy_above_hull_meV_per_atom": 0, "magnetic_order": "none"}, "notes_on_the_results": {"notes": ["By Löwdin's projections in the DFT code, Pt's d orbitals hold 8.91 electrons, and dxy + dx²−y² − (dxz + dyz)/2 − dz² is +0.15, with z along the axis of Vzz. These counts move charge from anions to cations, so they compare only between sites with like neighbours, and to about 0.03 electron. A positive imbalance makes Vzz more positive, but uneven p orbitals, which aren't counted, often outweigh it.", "The gradient at Pt is what is left of large parts that cancel.", "At Zr1, Zr2 and Sb, a coarser mesh of k-points may change the gradient by up to a quarter, or by 0.04 × 10²¹ V/m² where it is small."]}, "run_times": {"this_property": ["r²SCAN single point with electric field gradients (18 atoms, 704 k-points): 1.9 min on 4 vCPUs (Intel Xeon).", "r²SCAN single point with electric field gradients on a coarser k-mesh as a check (18 atoms, 324 k-points): 57 s on 4 vCPUs (Intel Xeon).", "r²SCAN single point (18 atoms, 324 k-points): 16 s on 16 vCPUs (AMD EPYC).", "Together these used 16 vCPU-minutes."]}}